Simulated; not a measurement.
{"formula": "YZr", "space_group": "Cmcm", "property": "orbital make-up of the electronic states", "method": {"name": "r²SCAN, with Löwdin's projections of the states", "program": "our DFT code", "known_error": "In our tests on 61 crystals, our DFT code and VASP agreed within 0.05 eV on a centre and 1 point on a share nine times in ten, but another choice of orbitals often changes a share by 10 to 60% of itself, and typically moves a centre by 0.1 eV, or by 0.3 for an early metal's d and 0.7 for a metal's p."}, "notes": ["Our DFT code projects the states on free atoms' orbitals, made orthogonal by Löwdin's method, and our own script averages over energy, so counts and shares are approximate.", "A shell's centre is the mean energy of the middle 80% of its filled states, over all its element's atoms, and its marks are the means around their 10% and 90% points. Its count includes its share of the bonds, so a formally empty shell has one too.", "Energies are from the Fermi level, and states are counted down to −17 eV. A shell may have gaps between its marks, so its centre is a mean and needn't be a level. Weight in a distant band can pull a mark far out, and the centre too.", "Densities of states are of both spins, and are converged to about 5%, except beside narrow peaks and in dips. Those at the Fermi level are averaged over about 0.1 eV, so beside a steep edge they take in its tail.", "The rest of the states lies in shells that aren't named, such as most elements' outer s, or in no orbital, as between the atoms. Most metals' empty p shells aren't projected on, so their neighbours' counts and shares take in part of that weight.", "The d shell of Y is wide enough to take in part of the neighbours' states, so its weight in the filled states and at the Fermi level can be too high."], "values": {"filled_shells": {"Y 4d": {"electrons_per_atom": 2.0, "centre_eV": -1.09, "lower_mark_eV": -2.2, "upper_mark_eV": -0.2}, "Zr 4d": {"electrons_per_atom": 3.1, "centre_eV": -1.06, "lower_mark_eV": -2.1, "upper_mark_eV": -0.3}}, "states_at_the_fermi_level_per_eV_per_atom": 1.01, "mean_states_per_eV_per_atom_in_ranges_from_the_fermi_level": {"−1.5 to 0 eV": 1.39, "−0.3 to 0 eV": 1.33, "0 to 0.3 eV": 0.75, "0 to 1.5 eV": 1.23}, "shares_at_the_fermi_level_percent": {"Zr 4d": 48, "Y 4d": 39, "the rest": 13}, "states_at_the_fermi_level_per_eV_per_atom_of_its_element": {"Y 4d": 0.78, "Zr 4d": 0.98}}, "structure": {"cell": {"a": 3.416, "b": 12.53, "c": 5.211}, "sites": [["Y", "4c", 0, 0.1734, 0.25], ["Zr", "4c", 0, 0.4485, 0.25]], "relaxed_in": "r²SCAN", "starting_structure": "a calculated one from the Alexandria database"}, "ground_state": {"method": "r²SCAN", "program": "our DFT code", "energy_above_hull_meV_per_atom": 75, "magnetic_order": "none"}, "notes_on_the_results": {"notes": ["Within 1.5 eV of the Fermi level the density of states, per eV and atom and averaged over about 0.1 eV, is highest (1.95) at +1.45 eV. Within 1.5 eV of the Fermi level it is lowest (0.58) at +0.35 eV.", "The remaining notes are on the crystal's structure and ground state.", "Another structure of this formula, one from OQMD in space group Pbcm, lies 10 meV per atom below the crystal."]}, "run_times": {"this_property": ["Our DFT code, r²SCAN single point with density of states (4 atoms, 847 k-points, 5,200-point k-mesh for the density of states): 14 s on 16 vCPUs (AMD EPYC)."]}}